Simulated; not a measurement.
{"formula": "Ta4GeC2S", "space_group": "P-6m2", "property": "electric field gradients and quadrupole couplings", "method": {"name": "r²SCAN", "program": "dft", "known_error": "In our tests on 74 crystals, 83 quadrupole couplings of various elements lay typically 10% from the measured ones, and within 25% four times in five, though small ones can be far off."}, "notes": ["The gradients are for atoms at rest. Vzz is the tensor's principal value of largest size. A coupling is the size of eQVzz/h, for the isotope's tabulated quadrupole moment Q (Stone, IAEA, INDC(NDS)-0833, 2021). A site's number counts its element's sites in the structure's order.", "Spin–orbit coupling is left out, which can move the gradients at and beside Ta. In our tests it moved some heavy elements' by next to nothing, and Bi's in Bi₂Se₃ by over half."], "caution": "Some of these results are doubtful; see the notes after them.", "values": {"sites": {"Ta1": {"Vzz_1e21_V_per_m2": 6.06, "asymmetry": 0.0, "isotope": "181Ta", "quadrupole_coupling_size_MHz": 464, "highest_NQR_line_MHz": 99.5}, "Ta2": {"Vzz_1e21_V_per_m2": 0.21, "asymmetry": 0.0, "isotope": "181Ta", "quadrupole_coupling_size_MHz": 15.7, "highest_NQR_line_MHz": 3.37}, "Ge": {"Vzz_1e21_V_per_m2": -10.5, "asymmetry": 0.0, "isotope": "73Ge", "quadrupole_coupling_size_MHz": 49.9, "highest_NQR_line_MHz": 8.31}, "C": {"Vzz_1e21_V_per_m2": 0.22, "asymmetry": 0.0}, "S": {"Vzz_1e21_V_per_m2": 3.81, "asymmetry": 0.0, "Vzz_axis": "along c", "isotope": "33S", "quadrupole_coupling_size_MHz": 6.4, "highest_NQR_line_MHz": 3.2}}}, "structure": {"cell": {"a": 3.294, "c": 11.817}, "sites": [["Ta", "2g", 0, 0, 0.3494], ["Ta", "2h", "1/3", "2/3", 0.162], ["Ge", "1a", 0, 0, 0], ["C", "2i", "2/3", "1/3", 0.2564], ["S", "1d", "1/3", "2/3", 0.5]], "relaxed_in": "r²SCAN", "starting_structure": "a calculated one from the Open Quantum Materials Database"}, "ground_state": {"method": "r²SCAN", "program": "dft", "energy_above_hull_meV_per_atom": 71, "magnetic_order": "none"}, "notes_on_the_results": {"notes": ["By Löwdin's projections, S's p orbital along the axis of Vzz holds 1.49 electrons, and the two across it 1.55 each on average. These counts move charge from anions to cations, so they compare only between sites with like neighbours, and to about 0.03 electron. In our tests an imbalance of under 0.2 electron followed the gradient poorly.", "At Ta1, Ta2, Ge and C, a coarser mesh of k-points may change the gradient by up to a quarter, or by 0.04 × 10²¹ V/m² where it is small."]}, "run_times": {"this_property": ["r²SCAN single point with electric field gradients (8 atoms, 4,375 k-points): 17 s on 16 vCPUs (AMD EPYC).", "r²SCAN single point with electric field gradients (8 atoms, 2,166 k-points): 32 s on 4 vCPUs (AMD EPYC).", "r²SCAN single point (8 atoms, 1,125 k-points): 22 s on 4 vCPUs (AMD EPYC).", "Together these used 8.1 vCPU-minutes."]}}